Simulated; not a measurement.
{"formula": "BaPtCl4", "space_group": "I-4m2", "property": "effective masses", "method": {"name": "r²SCAN+rVV10 without spin–orbit coupling or phonons, as the bare bands' conductivity masses, averaged over each edge's carriers at 300 K", "program": "The DFT code and BoltzTraP2 26.3.1"}, "notes": ["A carrier's mass is the harmonic mean over directions.", "The distance to the next band is the least at one k-point, among the states within 0.1 eV of the edge.", "Spin–orbit coupling on its heavy atoms can change the masses markedly.", "Coordinates of k are in the reciprocal axes of the conventional cell.", "The remaining notes are on the crystal's structure and ground state.", "In our tests on compounds of Rh, Ir, Pd, Pt or Au with oxygen or a halogen, the gap in r²SCAN+rVV10 was typically 30 to 50% narrower than HSE06's, which may itself be too wide.", "With spin–orbit coupling a gap in r²SCAN+rVV10 is usually too narrow, so it needn't be nearer the real one than the gap without."], "caution": "Some of these results are doubtful; see the notes after them.", "structure": {"cell": {"a": 6.97, "c": 7.698}, "sites": [["Ba", "2a", 0, 0, 0], ["Pt", "2c", 0, 0.5, 0.25], ["Cl", "8h", 0.2344, 0.7344, 0.25]], "relaxed_in": "r²SCAN+rVV10", "starting_structure": "a calculated one from the Alexandria database"}, "values": {"electron_mass_mₑ": 0.99, "electron_masses_by_direction_mₑ": {"in the ab plane": 0.68, "along c": 12}, "electron_density_of_states_mass_mₑ": 2.3, "effective_density_of_conduction_states_at_300_K_per_cm3": 8.7e+19, "conduction_bottom_at": "zone-boundary point k = (0.5, 0.5, 0.5)", "distance_to_the_next_conduction_band_eV": 3.12, "hole_mass_mₑ": 8.1, "hole_masses_by_direction_mₑ": {"in the ab plane": 14, "along c": 4.3}, "hole_density_of_states_mass_mₑ": 14, "effective_density_of_valence_states_at_300_K_per_cm3": 1.3e+21, "valence_top_at": "zone-boundary point k = (0.5, 0.5, 0)", "distance_to_the_next_valence_band_eV": 0.0}, "ground_state": {"method": "r²SCAN+rVV10", "program": "dft", "energy_above_hull_meV_per_atom": 77, "magnetic_order": "none"}, "notes_on_the_results": {"notes": ["The remaining notes are on the crystal's structure and ground state.", "Another structure of this formula, one built by analogy in space group Pbcn, lies 41 meV per atom below the crystal."], "on_the_method": {"known_error": "We have no test on bands as narrow as its holes', whose masses depend strongly on the functional, and whose real carriers often hop as small polarons."}}, "run_times": {"this_property": ["r²SCAN+rVV10 single point with band energies (6 atoms, 75 k-points, bands at 40 k-points): 12 s on 4 vCPUs (Intel Xeon).", "r²SCAN+rVV10 single point with band energies, 4 runs (6 atoms, 75 k-points): from 14 s (bands at 160 k-points) to 23 s (bands at 320 k-points) on 16 vCPUs (Intel Xeon), summing to 67 s.", "BoltzTraP2, band interpolation and Boltzmann transport (6 atoms, 4 bands, 345 irreducible k-points): 4 s on 4 vCPUs (AMD EPYC).", "Together these used 19 vCPU-minutes."]}}